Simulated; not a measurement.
{"formula": "NaCuPtO4", "space_group": "Imma", "property": "refractive index and optical absorption", "method": {"name": "r²SCAN by independent particles, moved to HSE06's gap, without excitons, local fields, phonons or spin–orbit coupling", "program": "dft", "known_error": "We have no test on magnets, and in our tests on 54 other crystals with direct gaps over 1.2 eV, it missed the refractive index measured below the gap by 3% on average."}, "notes": ["The onsets share the error of HSE06's gap. In our tests on nine magnetic oxides of copper, HSE06's gap was always wider than the measured one, by 1.4 eV on average.", "The remaining notes are on the crystal's structure and ground state.", "r²SCAN can choose the wrong magnetic order, or give one to a crystal that really has none."], "caution": "Some of these results are doubtful; see the notes after them.", "values": {"refractive_index_at_long_wavelengths": 2.45, "electronic_permittivity": 5.98, "refractive_index_at_589_nm": 2.82, "refractive_index_at_589_nm_by_polarisation": {"along a": 2.94, "along b": 2.71, "along c": 2.82}, "birefringence_at_long_wavelengths": 0.034, "birefringence_at_589_nm": 0.227, "abbe_number": null, "onset_of_direct_absorption_at_1_per_μm_eV": 2.08, "onset_above_band_gap_eV": 0.06, "onset_of_direct_absorption_at_10_per_μm_eV": 2.67, "direct_absorption_at_589_nm_per_μm": 1.7, "efficiency_of_an_ideal_solar_cell_0.5_μm_thick_by_direct_absorption_percent": 18.5}, "structure": {"cell": {"a": 6.02, "b": 6.259, "c": 8.727}, "sites": [["Na", "4e", 0, 0.25, 0.634], ["Cu", "4c", 0.25, 0.25, 0.25], ["Pt", "4a", 0, 0, 0], ["O", "8h", 0, 0.0402, 0.2297], ["O", "8i", 0.2121, 0.25, 1.0196]], "relaxed_in": "r²SCAN", "starting_structure": "a calculated one from the Alexandria database"}, "ground_state": {"method": "r²SCAN", "program": "dft", "energy_above_hull_meV_per_atom": 0, "magnetic_order": "antiferromagnetic"}, "notes_on_the_results": {"notes": ["Every transition is moved up by 1.51 eV, which makes the least direct gap 2.07 eV, as in HSE06. The band gap in HSE06 is 2.02 eV, and without phonons nothing is absorbed between the two.", "The transition across r²SCAN's least direct gap is weak: its Kane energy 2|p|²/m is 0.04 eV, as a mean over polarisations (0.11 along a, 0.00 along b and 0.00 along c). No transition at that point up to 3.0 eV higher has a mean Kane energy of 1 eV.", "Some polarisation reaches 1 per μm at 2.07 eV, and at 2.25 eV all of them do, a spread of 0.18 eV. By axis, it is first reached at 2.07 eV along a, 2.25 eV along b and 2.23 eV along c.", "Up to 9 eV, the mean ε₂, smoothed by 0.1 eV, has peaks of 7.6 at 3.0 eV, 4.4 at 3.9 eV and 7.5 at 6.4 eV.", "Light of 589 nm lies above the direct gap, so the index there is the real part of a complex one, which we haven't tested and which can change fast with the wavelength. The mean index rises by 0.4180 from 656 to 486 nm, for an Abbe number of 4.4, which doesn't count, since the crystal absorbs at or near those wavelengths.", "Sunlight (AM1.5G) offers 14.1 mA/cm² above the band gap of 2.02 eV, of which a film 500 nm thick on a mirror, with no reflection at its front, absorbs 11.7 by direct transitions. With only the radiative loss of a perfect absorber with that gap, a film's efficiency would be 18.5%. That is as uncertain as the absorption near the edge.", "The shift exceeds the gap that it corrects, so the strength of the absorption near the edge is uncertain. Where that absorption is strong, the index is uncertain too, even at long wavelengths. In a magnet one shift for all transitions is crude, and those within an ion's own shell, which colour many such crystals, are missing. If p, d or f levels of Pt form a band edge, spin–orbit coupling mixes them, which can brighten a weak or forbidden transition, though not one that parity forbids, and can shrink the spread between polarisations.", "The remaining notes are on the crystal's structure and ground state.", "Against the structure on which the magnetic orders were first compared, the lowest one's relaxation strains the crystal by up to 3.1% and shifts atoms by up to 0.19 Å.", "Without a U, the gap in r²SCAN of a compound with moments on an open d shell can be several times too narrow."]}, "run_times": {"this_property": ["HSE06 single point with band energies (28 atoms, 24 k-points, bands at 4 k-points, spin-polarised): 68 s on 16 vCPUs (AMD EPYC).", "r²SCAN single point with independent-particle optics (28 atoms, 288 k-points, 144-point k-mesh for the optics, 235 bands, k·p interpolation between the k-points, spin-polarised): 2.1 min on 16 vCPUs (AMD EPYC).", "r²SCAN single point with independent-particle optics (28 atoms, 288 k-points, 1 k-point for the optics, 55 empty bands, spin-polarised): 92 s on 16 vCPUs (AMD EPYC).", "Together these used 76 vCPU-minutes."]}}